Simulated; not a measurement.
{"material": "amorphous SiO₂/largely crystalline HfO₂ with an oxide layer of 75% Mg and 25% Sr", "family": "dipole layers between amorphous silica and largely crystalline hafnia", "design": {"dopant": "Sr", "codopant": "Mg", "share": 75}, "added_cations_1e14_per_cm2": {"Mg": 5.44, "Sr": 1.81}, "method": "Learned potentials made this structure. NEP89 quenched the two films, and PET-MAD relaxed them, and then, with every mass set to 25 u, melted the middle of the stack at 5000 K, held it at 3200 K for 4.5 ps, cooled it to 1400 K in 9 ps and then to 100 K, and relaxed it. r²SCAN at 500 eV (PAW, Γ point, dipole correction) then relaxed it for up to 12 steps, towards 0.12 eV/Å. Atoms tagged 0 stayed where the potentials put them, and those tagged 2 moved as one body. The undoped stacks' and crystalline oxides' values were calculated beforehand in the DFT code, with the same PAW files. A threshold shift is the vacuum step of a blank, which is the same stack with a layer of HfO₂, less this stack's.", "check_against_measurements": "This method missed its check: for six elements, differences between mean shifts were 0.32 V off, where 0.25 was allowed and predicting no change gives 0.44. That supports a large change's direction, and not its size. The other quantities are unchecked. Measured with Sr alone, in other stacks: the most negative of five caps of unknown dose (Kirsch et al., Applied Physics Letters, 2008), whose shifts were 0.25 to 0.6 V in size (Sivasubramani et al., VLSI Symposium 2007).", "limits": "There is no silicon channel, gate metal or fixed charge, and the layer was put at the interface by hand. The potentials have no explicit long-range electrostatics. PET-MAD's energies favour large dipoles more than r²SCAN's do, so it probably exaggerates differences between layers. The slab's free faces can set its gap. The melt's height is fixed by an assumed volume for each oxide, which the added thickness mostly repeats.", "note": "This is one small glass. Its step scatters from glass to glass by 0.6 to 1.2 V, depending on the layer, so only the mean of many is a prediction. A state's shares are as the DFT code divides it among the atoms, and another division would give other shares.", "zero_of_the_shifts": "The blank only adds HfO₂ to HfO₂, which should shift nothing, yet its vacuum step lies 0.26 ± 0.05 V from that of the stack with no layer, for an unknown cause. So the zero of these shifts is unsure by about that much, and those from the blank were mostly more negative than the measured ones.", "threshold_shift_of_all_cells_V": {"mean": -0.595, "standard_error": 0.08, "cells": 128, "mean_from_the_stack_with_no_layer": -0.33}, "r2SCAN": {"vacuum_step_hafnia_less_silica_eV": -0.103, "slab_gap_eV": 4.396, "highest_filled_state_shares": {"O": 0.95, "Si": 0.0, "Hf": 0.04, "Mg": 0.0, "Sr": 0.0}, "lowest_empty_state_shares": {"O": 0.62, "Si": 0.16, "Hf": 0.18, "Mg": 0.03, "Sr": 0.01}, "threshold_shift_V": -0.67, "largest_force_left_eV_per_angstrom": 0.074, "dopants": {"Mg": {"effective_coordination_number": 4.03, "oxygen_bond_angstrom": 1.989, "share_of_its_oxygens_on_Si": 0.57, "share_of_its_oxygens_on_Hf": 0.62}, "Sr": {"effective_coordination_number": 5.79, "oxygen_bond_angstrom": 2.524, "share_of_its_oxygens_on_Si": 0.67, "share_of_its_oxygens_on_Hf": 0.58}}, "Si_O_Si_bridges": 41, "oxygens_on_one_Si": 14, "O_O_bonds": 0}, "structure_from_the_learned_potentials": {"cell_angstrom": [10.5, 10.5, 28.0], "elements": "O O O O O O Si O O O O Si O Si O O O O O O Si Si O O O Si O O Si Si O O Si O O O Si Si O O O Si O Si O Si O O O O O Si Si Si O O Si Si O Si O Si O Si O O O Si O O O Si O O O Hf O O O Hf Hf Hf O O O Hf Hf O O O O O O O O O O O Hf O O Hf O Hf O Hf O O Hf Hf O O Hf O O Hf Hf Hf O O O O O Hf Hf Hf O O O O O O Hf O O O Hf Hf O O Hf Hf O O O Mg Mg Mg Sr O O Mg O Mg O Sr Mg O O O", "tags": "1000110101101101010001000110101111010011010010111001100011011011001000101211222212112122121222211111122121122121211221122221211112122112111222121111111111111111", "positions_angstrom": [[0.024, 8.637, 15.0], [0.661, 9.747, 8.148], [6.392, 0.08, 5.884], [7.056, 6.276, 7.773], [0.087, 2.634, 11.682], [6.664, 4.368, 9.733], [3.548, 4.322, 8.395], [1.986, 10.061, 16.189], [1.014, 5.761, 5.526], [1.084, 0.523, 10.598], [8.876, 10.455, 11.087], [2.032, 4.522, 5.824], [3.286, 6.985, 11.572], [6.295, 9.337, 9.858], [0.21, 8.219, 6.03], [8.627, 1.834, 9.318], [8.786, 9.761, 6.873], [3.423, 5.334, 9.643], [6.623, 9.384, 8.298], [3.448, 2.837, 9.043], [7.683, 5.137, 8.704], [3.515, 8.516, 11.118], [4.848, 4.446, 7.426], [6.923, 8.059, 5.948], [3.56, 4.6, 5.173], [10.172, 6.623, 9.494], [5.018, 3.296, 11.694], [0.083, 6.417, 7.937], [1.638, 10.072, 9.446], [8.781, 2.547, 7.898], [7.344, 8.398, 10.643], [2.184, 4.84, 12.158], [4.002, 8.655, 14.096], [2.184, 8.737, 10.214], [0.452, 0.403, 5.77], [8.513, 3.616, 14.147], [10.4, 6.648, 6.327], [6.131, 1.59, 6.451], [0.907, 5.94, 10.357], [9.581, 5.586, 12.754], [1.228, 3.154, 5.376], [8.213, 5.059, 13.452], [7.602, 1.926, 7.01], [0.953, 1.858, 6.337], [9.888, 8.098, 10.122], [5.069, 4.354, 5.819], [8.827, 5.758, 9.718], [4.819, 8.816, 10.222], [7.035, 4.899, 12.334], [2.431, 1.623, 6.946], [10.278, 2.245, 7.391], [0.969, 1.361, 12.031], [7.924, 1.184, 10.604], [3.51, 1.493, 8.138], [5.62, 2.829, 5.499], [5.017, 1.381, 7.604], [8.833, 8.801, 11.178], [6.484, 3.789, 11.296], [8.871, 6.285, 5.84], [2.48, 5.778, 10.874], [2.416, 1.79, 12.724], [7.275, 6.494, 6.182], [9.071, 8.434, 12.715], [1.449, 8.606, 15.748], [2.263, 4.556, 7.436], [8.531, 4.134, 7.766], [6.467, 0.386, 10.393], [10.399, 9.663, 6.703], [6.222, 5.468, 5.427], [3.064, 0.186, 8.947], [2.556, 7.964, 14.58], [7.186, 9.444, 6.763], [3.068, 1.982, 16.668], [4.029, 10.176, 22.815], [5.116, 7.555, 14.095], [9.121, 7.917, 18.721], [9.265, 2.53, 20.814], [7.525, 7.736, 22.77], [7.531, 10.179, 22.818], [5.776, 3.777, 22.398], [5.933, 2.283, 18.684], [7.528, 1.119, 21.292], [1.861, 4.408, 17.747], [7.67, 1.165, 19.25], [4.026, 2.483, 22.765], [3.958, 0.057, 16.89], [4.031, 6.363, 21.292], [9.278, 10.499, 21.004], [6.542, 4.013, 16.161], [4.025, 4.926, 22.823], [4.085, 8.943, 18.035], [2.271, 2.523, 20.812], [0.531, 4.923, 22.827], [9.273, 7.777, 20.812], [5.78, 0.0, 21.0], [7.489, 6.507, 19.185], [9.659, 9.651, 17.978], [0.239, 0.45, 13.192], [2.506, 2.757, 18.588], [6.132, 6.688, 16.953], [9.512, 4.268, 17.498], [5.78, 9.028, 22.39], [5.774, 2.527, 20.809], [4.577, 3.468, 15.962], [7.526, 4.928, 22.827], [9.122, 2.672, 18.674], [7.995, 2.031, 17.094], [0.521, 2.481, 22.768], [9.275, 3.778, 22.402], [7.99, 10.39, 17.215], [5.78, 5.248, 21.008], [4.01, 1.31, 19.139], [7.528, 6.366, 21.297], [5.808, 0.816, 17.188], [7.506, 0.763, 13.655], [2.282, 9.025, 22.39], [0.532, 6.36, 21.295], [9.061, 10.079, 14.1], [0.694, 5.786, 15.169], [2.287, 7.772, 20.805], [7.52, 2.485, 22.77], [4.035, 7.734, 22.763], [9.279, 5.251, 21.015], [5.608, 7.665, 18.622], [4.028, 1.114, 21.29], [0.484, 5.72, 17.158], [0.422, 6.73, 19.116], [9.088, 6.729, 17.104], [0.589, 1.986, 18.83], [0.536, 7.731, 22.762], [7.95, 6.198, 14.577], [2.279, 5.245, 21.005], [9.279, 9.03, 22.395], [7.344, 3.828, 18.888], [3.47, 4.34, 14.602], [0.529, 10.172, 22.821], [7.581, 5.276, 17.44], [7.519, 2.257, 15.096], [4.537, 3.606, 18.028], [2.276, 10.497, 21.001], [0.527, 1.113, 21.295], [2.277, 3.777, 22.398], [4.38, 9.958, 14.984], [5.78, 7.776, 20.805], [7.453, 2.456, 11.472], [2.452, 7.65, 18.792], [9.805, 6.961, 14.218], [0.218, 4.454, 11.803], [5.224, 0.897, 12.747], [7.226, 8.958, 18.435], [7.741, 9.224, 15.561], [2.409, 5.91, 14.28], [3.722, 9.295, 12.541], [3.431, 3.471, 12.776], [5.462, 2.226, 14.706], [1.086, 1.682, 15.173], [6.685, 7.534, 15.223], [9.322, 0.904, 15.554], [1.589, 7.578, 16.996], [4.051, 6.555, 19.228]]}, "structure_after_r2SCAN": {"cell_angstrom": [10.5, 10.5, 28.0], "elements": "O O O O O O Si O O O O Si O Si O O O O O O Si Si O O O Si O O Si Si O O Si O O O Si Si O O O Si O Si O Si O O O O O Si Si Si O O Si Si O Si O Si O Si O O O Si O O O Si O O O Hf O O O Hf Hf Hf O O O Hf Hf O O O O O O O O O O O Hf O O Hf O Hf O Hf O O Hf Hf O O Hf O O Hf Hf Hf O O O O O Hf Hf Hf O O O O O O Hf O O O Hf Hf O O Hf Hf O O O Mg Mg Mg Sr O O Mg O Mg O Sr Mg O O O", "tags": "1000110101101101010001000110101111010011010010111001100011011011001000101211222212112122121222211111122121122121211221122221211112122112111222121111111111111111", "positions_angstrom": [[0.156, 8.725, 14.779], [0.661, 9.747, 8.148], [6.392, 0.08, 5.884], [7.056, 6.276, 7.773], [0.089, 2.68, 11.503], [6.638, 4.373, 9.677], [3.548, 4.322, 8.395], [2.157, 10.114, 16.038], [1.014, 5.761, 5.526], [1.096, 0.51, 10.576], [8.804, 10.416, 11.111], [2.032, 4.522, 5.824], [3.211, 7.002, 11.575], [6.256, 9.273, 9.836], [0.21, 8.219, 6.03], [8.598, 1.774, 9.294], [8.786, 9.761, 6.873], [3.423, 5.384, 9.599], [6.623, 9.384, 8.298], [3.448, 2.837, 9.043], [7.683, 5.137, 8.704], [3.499, 8.491, 10.995], [4.848, 4.446, 7.426], [6.923, 8.059, 5.948], [3.56, 4.6, 5.173], [10.156, 6.621, 9.484], [4.936, 3.361, 11.524], [0.083, 6.417, 7.937], [1.634, 10.068, 9.425], [8.781, 2.547, 7.898], [7.304, 8.336, 10.615], [2.188, 4.829, 12.094], [4.109, 8.8, 13.86], [2.16, 8.687, 10.106], [0.452, 0.403, 5.77], [8.362, 3.506, 14.045], [10.4, 6.648, 6.327], [6.131, 1.59, 6.451], [0.89, 5.959, 10.343], [9.5, 5.56, 12.726], [1.228, 3.154, 5.376], [8.161, 4.972, 13.392], [7.602, 1.926, 7.01], [0.953, 1.858, 6.337], [9.855, 8.11, 10.061], [5.069, 4.354, 5.819], [8.815, 5.759, 9.716], [4.793, 8.649, 10.047], [6.972, 4.904, 12.273], [2.431, 1.623, 6.946], [10.278, 2.245, 7.391], [0.982, 1.442, 11.952], [7.858, 1.15, 10.58], [3.51, 1.493, 8.138], [5.62, 2.829, 5.499], [5.017, 1.381, 7.604], [8.787, 8.749, 11.134], [6.429, 3.805, 11.223], [8.871, 6.285, 5.84], [2.461, 5.776, 10.828], [2.415, 1.89, 12.652], [7.275, 6.494, 6.182], [9.034, 8.344, 12.655], [1.582, 8.695, 15.514], [2.263, 4.556, 7.436], [8.531, 4.134, 7.766], [6.405, 0.322, 10.377], [10.399, 9.663, 6.703], [6.222, 5.468, 5.427], [3.064, 0.186, 8.947], [2.682, 8.113, 14.337], [7.186, 9.444, 6.763], [3.22, 2.064, 16.332], [4.24, 10.118, 22.419], [5.233, 7.712, 13.768], [9.349, 7.892, 18.343], [9.477, 2.472, 20.417], [7.737, 7.678, 22.373], [7.742, 10.121, 22.421], [5.988, 3.719, 22.001], [6.278, 2.502, 18.184], [7.739, 1.061, 20.896], [2.169, 4.353, 17.179], [7.839, 1.16, 18.861], [4.238, 2.425, 22.368], [4.136, 0.164, 16.691], [4.243, 6.305, 20.895], [9.49, 10.441, 20.607], [6.479, 3.834, 16.263], [4.237, 4.868, 22.427], [4.346, 8.945, 17.663], [2.483, 2.465, 20.416], [0.743, 4.865, 22.431], [9.485, 7.719, 20.416], [5.992, -0.058, 20.604], [7.741, 6.485, 18.762], [9.892, 9.655, 17.689], [0.225, 0.549, 13.088], [2.721, 2.77, 18.302], [6.254, 6.64, 16.63], [9.759, 4.293, 17.111], [5.992, 8.97, 21.993], [5.986, 2.469, 20.413], [4.452, 3.685, 15.836], [7.738, 4.87, 22.431], [9.36, 2.75, 18.336], [8.186, 2.14, 16.827], [0.733, 2.423, 22.372], [9.487, 3.72, 22.006], [8.212, 10.416, 16.981], [5.991, 5.19, 20.611], [4.132, 1.186, 18.656], [7.74, 6.308, 20.901], [6.044, 0.975, 16.648], [7.375, 0.719, 13.524], [2.493, 8.967, 21.994], [0.744, 6.302, 20.898], [9.034, 10.102, 13.877], [0.824, 5.852, 14.829], [2.499, 7.714, 20.409], [7.732, 2.427, 22.374], [4.247, 7.676, 22.367], [9.491, 5.193, 20.619], [5.814, 7.662, 18.278], [4.239, 1.056, 20.894], [0.747, 5.7, 16.806], [0.623, 6.637, 18.746], [9.342, 6.774, 16.671], [0.78, 2.006, 18.394], [0.748, 7.673, 22.365], [7.895, 6.015, 14.619], [2.491, 5.187, 20.608], [9.49, 8.972, 21.999], [7.65, 3.929, 18.615], [3.602, 4.698, 14.429], [0.741, 10.114, 22.424], [7.806, 5.332, 17.021], [7.272, 2.164, 14.962], [4.591, 3.641, 17.961], [2.488, 10.439, 20.605], [0.739, 1.055, 20.898], [2.489, 3.719, 22.001], [4.493, 10.112, 14.705], [5.992, 7.718, 20.409], [7.361, 2.444, 11.397], [2.707, 7.676, 18.423], [9.765, 6.979, 14.261], [0.228, 4.474, 11.84], [5.095, 1.01, 12.558], [7.449, 8.93, 18.128], [7.868, 9.146, 15.339], [2.487, 6.129, 13.895], [3.74, 9.403, 12.311], [3.512, 3.546, 12.81], [5.301, 2.548, 14.392], [1.061, 1.647, 15.16], [6.723, 7.575, 14.954], [9.33, 0.8, 15.389], [1.768, 7.597, 16.695], [4.254, 6.532, 18.839]]}, "run_times": ["melt and quench of 2 cells with the learned potential PET-MAD, 64 runs (160 atoms): 2,382 to 5,599 s each on 4 vCPUs (AMD EPYC, Intel Xeon).", "r²SCAN relaxation, 128 runs (160 atoms): 110 to 929 s each on 16 vCPUs (AMD EPYC, Intel Xeon).", "HSE06 single point, 4 runs (160 atoms): 426 to 671 s each on 16 vCPUs (AMD EPYC)."]}